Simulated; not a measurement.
{"formula": "V3OF11", "space_group": "P1", "property": "magnetic ground state among collinear orders", "method": {"name": "r²SCAN+U+rVV10 (U = 1 eV on V)", "program": "dft", "known_error": "On oxides and halides with a U in our tests, it told rightly whether a magnet has a net moment or is an antiferromagnet in 158 of 184, missed measured ordered moments by 0.3 μB on average, and gave an order to 10 of 11 that really have none. Its competing phases and elements may have used any of our builds. Put on one zero, their energies agreed within 0.13 meV per atom in nine of ten, but about one magnetic run in fifty ended in another state."}, "notes": ["The moments are spins alone, and a site's is that within a sphere whose radius is about 0.4 of its atom's shortest bond.", "A label such as V1 counts that element's sites, in the structure's order.", "In our tests on five chlorides and bromides, the gap in r²SCAN with a U was up to 1.5 eV too narrow. We have tested no fluoride, whose gap may be several eV too narrow.", "A U can give moments to a compound with one d electron that really has none, as it does the metal SrVO₃, and VO₂, whose ions really pair."], "caution": "Some of these results are doubtful; see the notes after them.", "values": {"magnetic_order": "ferrimagnetic", "kind_of_order_is_decided_in_this_method": false, "net_moment_μB_per_formula_unit": 1.0, "magnetisation_T": 0.064, "site_moments_μB": {"V1": 0.74, "V2": 0.74, "V3": -0.75, "V4": 0.04, "V5": 0.04, "V6": 0.75, "F1": -0.04, "F2": 0.04, "F3": -0.04, "F8": -0.04, "F12": -0.05, "F20": 0.05, "F21": -0.04, "F22": -0.04}, "list_of_orders": [{"order": "spins opposed in all of the V3–V6 pairs at 3.63 Å, all at 3.66 Å, all of the V2–V3 pairs at 5.11 Å, all of the V1–V6 pairs at 5.18 Å and none of the V1–V2 pairs at 5.19 Å", "energy_meV_per_magnetic_atom": -3.0}, {"order": "spins opposed in all of the V3–V6 pairs at 3.63 Å, all at 3.66 Å, all of the V2–V3 pairs at 5.11 Å, none of the V1–V6 pairs at 5.18 Å and all of the V1–V2 pairs at 5.19 Å", "energy_meV_per_magnetic_atom": -3.0}, {"order": "the ground state's order (spins opposed in all of the V3–V6 pairs at 3.63 Å, all at 3.66 Å, all of the V2–V3 pairs at 5.11 Å, none of the V1–V6 pairs at 5.18 Å and none of the V1–V2 pairs at 5.19 Å)", "energy_meV_per_magnetic_atom": -3.0}, {"order": "parallel spins", "energy_meV_per_magnetic_atom": 0}]}, "structure": {"cell": {"a": 4.957, "b": 5.352, "c": 13.858, "alpha": 81.53, "beta": 89.96, "gamma": 89.55}, "sites": [["V", "1a", 0, 0, 0], ["V", "1a", 0.0012, 0.667, 0.667], ["V", "1a", 0.0185, 0.357, 0.3355], ["V", "1a", 0.486, 0.4697, 0.0065], ["V", "1a", 0.487, 0.1368, 0.6736], ["V", "1a", 0.5189, 0.8568, 0.3357], ["O", "1a", 0.3205, 0.2138, 0.0357], ["O", "1a", 0.3217, 0.8808, 0.7027], ["F", "1a", 0.1474, 0.0488, 0.8858], ["F", "1a", 0.1462, 0.377, 0.2184], ["F", "1a", 0.1486, 0.715, 0.5528], ["F", "1a", 0.2094, 0.0411, 0.3705], ["F", "1a", 0.2046, 0.3593, 0.7031], ["F", "1a", 0.2036, 0.6925, 0.0359], ["F", "1a", 0.3297, 0.545, 0.369], ["F", "1a", 0.4041, 0.8832, 0.2168], ["F", "1a", 0.4027, 0.5551, 0.8847], ["F", "1a", 0.4031, 0.2224, 0.5518], ["F", "1a", 0.6454, 0.1757, 0.7821], ["F", "1a", 0.6471, 0.837, 0.4525], ["F", "1a", 0.6449, 0.5081, 0.115], ["F", "1a", 0.7103, 0.1731, 0.3017], ["F", "1a", 0.7067, 0.4976, 0.634], ["F", "1a", 0.7057, 0.8307, 0.9667], ["F", "1a", 0.8064, 0.3222, 0.9663], ["F", "1a", 0.8077, 0.9894, 0.6336], ["F", "1a", 0.8296, 0.671, 0.3002], ["F", "1a", 0.9045, 0.3382, 0.4541], ["F", "1a", 0.9069, 1.0038, 0.12], ["F", "1a", 0.9094, 0.67, 0.7872]], "relaxed_in": "r²SCAN+U+rVV10 (U = 1 eV on V)", "starting_structure": "a calculated one from the Materials Project"}, "ground_state": {"method": "r²SCAN+U+rVV10", "program": "dft", "energy_above_hull_meV_per_atom": 13}, "notes_on_the_results": {"notes": ["By their coarse meshes of k-points, the list's energies can be several meV off.", "Another structure of this formula, one from the Materials Project in space group Pc, lies 6 meV per atom below the crystal.", "The magnetic order is undecided, since the lowest states are too close to rank with confidence. One of them has opposed spins and no net moment, and the values are for another. Spins are opposed in all of the V3–V6 pairs at 3.63 Å and in all at 3.66 Å. The pairs that F bridges at over 140° are V–F–V at 3.63 Å (142°) and 3.66 Å (143°), all opposed.", "This is the lowest state found from 36 collinear starts. The list's distances and energies, per magnetic atom, are from rougher runs with fewer k-points, on the structure relaxed from parallel spins. With the two compared states relaxed and with the full k-points, this state lies 3.3 meV per magnetic atom below parallel spins. The list leaves out further states, from −3.0 up. The atoms that count as magnetic here are 2/3 of the V.", "The electrons with a U may settle in several states, and this is the lowest that a search found in this cell."]}}